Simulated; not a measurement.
{"formula": "As2Se3", "space_group": "P-1", "property": "point defect", "of": {"defect": "interstitial As"}, "method": {"name": "DD-RSH-CAM supercell at one k-point, with the atoms held where r²SCAN+rVV10 left them after a search in PBEsol, and corrected for its size", "program": "VASP 6.6.1, with our DFT code for the band gap and the permittivities, and pydefect 0.10.1 for the correction"}, "notes": ["Charges from +3 to −1 were calculated, in a supercell of 60 atoms whose images lie 11.0 Å apart. There, at one mean-value k-point, away from Γ, VASP relaxed 22 defect structures with PBEsol, and then, with r²SCAN+rVV10, the best at each charge that the defect held. A relaxation stops, often at its first step in the second functional, once it is predicted to gain under 4 meV more in the first or 8 meV in the second, and that gain is counted. One that runs out of steps may have up to 50 meV left. The size correction (after Kumagai and Oba) uses a static permittivity of 7.2 to 10.2 by axis.", "Each charge's spin was chosen at a k-point that splits degenerate levels, and in PBEsol unless another came close there, so a higher one may be the true one. Only its likeliest places were calculated, so a lower one may have been missed. Only the nearest neighbours are listed, so longer bonds may be left out.", "The remaining notes are on the crystal's structure and ground state.", "The gap in r²SCAN+rVV10 is typically 20 to 30% too narrow, by our tests."], "caution": "Some of these results are doubtful; see the notes after them.", "structure": {"cell": {"a": 6.063, "b": 9.103, "c": 10.547, "alpha": 102.12, "beta": 102.63, "gamma": 89.73}, "sites": [["As", "2i", 0.0573, 0.1292, 0.1643], ["As", "2i", 0.1786, 0.8173, 0.3373], ["As", "2i", 0.3925, 0.6878, 0.6667], ["As", "2i", 0.3942, 0.3701, 0.8275], ["Se", "2i", 0.0545, 0.2848, 0.8804], ["Se", "2i", 0.0854, 0.0779, 0.3829], ["Se", "2i", 0.2316, 0.3792, 0.2438], ["Se", "2i", 0.2604, 0.4275, 0.6104], ["Se", "2i", 0.3219, 0.7824, 0.8853], ["Se", "2i", 0.4955, 0.881, 0.2551]], "relaxed_in": "r²SCAN+rVV10", "starting_structure": "a guess, made by putting other elements into another crystal's structure, and relaxing or resizing it with learned potentials"}, "values": {"host_band_gap_eV": 2.14, "stable_charges": [1, 0, -1], "transition_levels": [{"charges": "+1/0", "above_valence_band_eV": 1.14, "below_conduction_band_eV": 1.01}, {"charges": "0/-1", "above_valence_band_eV": 1.25, "below_conduction_band_eV": 0.89}]}, "ground_state": {"method": "r²SCAN+rVV10", "program": "our DFT code", "energy_above_hull_meV_per_atom": 21, "magnetic_order": "none"}, "notes_on_the_results": {"notes": ["VASP then ran DD-RSH-CAM on five of the defect's structures and on the perfect cell, with the atoms held. Those are the states that were stable in r²SCAN or might become so, and the hybrid hasn't tested any other charge. The valence-band top is the perfect cell's highest level, moved by r²SCAN's step from its k-point to the true top, and the gap of 2.1 eV is DD-RSH-CAM's by our DFT code. DD-RSH-CAM's share of exact exchange falls from 100% at short range to 13% at long range, which is the inverse of the crystal's electronic permittivity, and is half way between at 0.4 Å.", "As the Fermi level rises through the gap, the defect's charge goes from +1 to 0, then −1. (+1/0) lies 1.14 eV above the valence-band top and 1.01 eV below the conduction-band bottom. (0/−1) lies 1.25 eV above the valence-band top and 0.89 eV below the conduction-band bottom.", "Counting from the valence-band top, the study from r²SCAN+rVV10's energies, in HSE06's gap of 1.9 eV, has (+1/0) at 0.85 eV; (0/−1) at 0.95 eV. That puts (+1/0) 1.05 eV and (0/−1) 0.95 eV below HSE06's conduction-band bottom.", "At a charge of +1, it has 2 Se at 2.38 to 2.51 Å and 1 As at 2.48 Å, and one As atom has moved 1.1 Å away from it. At a charge of 0, with one unpaired electron and 52% of the atoms' spin on one As, it has 1 Se at 2.35 Å and 1 As at 2.46 Å, and one Se atom has moved 1.5 Å away from it. At a charge of −1, it has 1 Se at 2.38 Å and 1 As at 2.41 Å, and one Se atom has moved 1.6 Å away from it.", "At a charge of +1 and −1 at least one starting structure didn't settle, or rearranged the whole cell, and is left out.", "The charge 0 is stable by only 0.06 eV, which is within this method's error, so it may not be stable at all.", "The remaining notes are on the crystal's structure and ground state.", "The crystal lies 21 meV per atom above another structure of this formula, a measured one (COD 9011471) in space group P2_1/c."], "on_the_method": {"known_error": "This sort of defect wasn't checked systematically, but donors' levels deeper than 0.1 eV were 0.4 eV from measured ones on average, and anion vacancies' 0.2 eV."}}, "run_times": {"this_property": ["Our DFT code, r²SCAN DFPT permittivity and Born charges with their ground state (20 atoms, 36 k-points, further k-points of its own for the field's response): 2.0 min on 16 vCPUs (AMD EPYC).", "Our DFT code, RPA@r²SCAN dielectric matrix at one q-point with its ground state (20 atoms, 2 k-points, 2,315 empty bands, 100 eV screening cutoff): 2.5 min on 16 vCPUs (Intel Xeon).", "Our DFT code, DD-RSH-CAM single point (20 atoms, 30 k-points): 9.0 min on 32 vCPUs (Intel Xeon).", "Our DFT code, DD-RSH-CAM's screened stand-in single point with band energies (20 atoms, 30 k-points, bands at 4 k-points): 13 min on 32 vCPUs (Intel Xeon).", "Our DFT code, r²SCAN single point (20 atoms, 24 k-points): 25 s on 4 vCPUs (AMD EPYC).", "Our DFT code, r²SCAN single point (20 atoms, 72 k-points): 20 s on 16 vCPUs (AMD EPYC).", "Our DFT code, r²SCAN single point with band energies, 3 runs (20 atoms, 24 k-points): from 15 s (bands at 15 k-points) to 26 s (bands at 84 k-points) on 16 vCPUs (AMD EPYC), summing to 61 s.", "Our DFT code, HSE06 single point with band energies (20 atoms, 30 k-points, bands at 4 k-points): 6.8 min on 32 vCPUs (Intel Xeon).", "Our DFT code, r²SCAN single point with band energies (20 atoms, 45 k-points, bands at 4 k-points): 17 s on 16 vCPUs (Intel Xeon).", "Our DFT code, r²SCAN DFPT Γ-point phonons, permittivity and Born charges with their ground state (20 atoms, 36 k-points, further k-points of its own for the field's response): 4.5 min on 16 vCPUs (Intel Xeon).", "pydefect, finite-size charge corrections, 28 runs: 2 to 3 s each on 4 vCPUs (AMD EPYC), summing to 70 s.", "Its runs, timed or not, include those on the perfect crystal, and the semilocal search for the defect's structures."]}}